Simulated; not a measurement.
{"formula": "C6H4Cl3CsN2O3", "space_group": "P2_1/m", "property": "Bader charges", "method": {"name": "r²SCAN+rVV10, with Bader's analysis of the density", "program": "our DFT code", "known_error": "In our tests on over 100 crystals, our DFT code's and VASP's mean charges of an element differed by 0.01 e in the median, and by about 0.3 e at most, in perchlorates, where our DFT code's match a calculation with all the electrons."}, "notes": ["Sites are numbered by element in the order of the structure's list, and are given only where an element's atoms differ by 0.05 e or more.", "A Bader charge is not an oxidation state: in a salt it's usually smaller, and in an alloy it also counts how the atoms share the space.", "Our own script averages the atoms' charges, and gives any maximum of the density on a bond between two like atoms of a non-metal or metalloid to those atoms.", "The remaining notes are on the crystal's structure and ground state.", "The gap in r²SCAN+rVV10 is typically 20 to 30% too narrow, by our tests."], "structure": {"cell": {"a": 7.035, "b": 6.582, "c": 11.632, "beta": 102.79}, "sites": [["Cs", "2e", 0.2187, 0.25, 0.1242], ["C", "2e", 0.1309, 0.25, 0.8295], ["C", "2e", 0.2061, 0.25, 0.5296], ["C", "2e", 0.2324, 0.25, 0.7279], ["C", "2e", 0.4066, 0.25, 0.5409], ["C", "2e", 0.4327, 0.25, 0.7486], ["C", "2e", 0.5293, 0.25, 0.6549], ["O", "2e", 0.6716, 0.25, 0.1727], ["O", "4f", 0.0914, 0.0799, 0.8674], ["N", "2e", 0.1189, 0.25, 0.6193], ["N", "2e", 0.7237, 0.25, 0.6745], ["H", "2e", 0.801, 0.25, 0.6107], ["H", "2e", 0.8007, 0.25, 0.7585], ["H", "4f", 0.2481, 0.6326, 0.8364], ["Cl", "2e", 0.0499, 0.25, 0.3919], ["Cl", "2e", 0.5156, 0.25, 0.422], ["Cl", "2e", 0.5674, 0.25, 0.8937]], "relaxed_in": "r²SCAN+rVV10", "starting_structure": "a measured one from the Crystallography Open Database"}, "values": {"mean_charges_e": {"Cs": 0.91, "C": 0.67, "O": -1.27, "N": -1.29, "H": 0.54, "Cl": -0.22}, "charges_of_unlike_sites_e": {"C1": 1.77, "C2": 0.76, "C3": 0.62, "C4": 0.14, "C5": 0.06, "C6": 0.64, "H1": 0.5, "H2": 0.45, "H3": 0.61}, "mean_basin_volumes_Å3": {"Cs": 35.7, "C": 7.6, "O": 18.3, "N": 15.6, "H": 2.4, "Cl": 28.4}}, "ground_state": {"method": "r²SCAN+rVV10", "program": "our DFT code", "energy_above_hull_meV_per_atom": 229, "magnetic_order": "none"}, "run_times": {"this_property": ["Our DFT code, r²SCAN+rVV10 single point with Bader charges (38 atoms, 90 k-points): 36 s on 16 vCPUs (AMD EPYC)."]}}